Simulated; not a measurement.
{"formula": "La5Ni", "space_group": "Cm", "property": "magnetic moments under pressure", "method": {"name": "r²SCAN, from cells of slightly less and more volume with the shape and atoms relaxed, at 0 K", "program": "dft", "known_error": "In our tests of r²SCAN on three strongly magnetic metals, the net moment's fall with pressure was within 12% of the measured one in two of them, but three times too small in YFe₂, and in 29 crystals whose d ln m/d ln V was 1 or more, another meta-GGA found no magnetic order in half, and typically differed by a factor of two in the rest."}, "notes": ["The remaining notes are on the crystal's structure and ground state.", "r²SCAN can give a metal moments that are too large, or that the real one lacks, and can choose the wrong order."], "caution": "Some of these results are doubtful; see the notes after them.", "values": {"log_moment_slope_with_log_volume": 3.63, "hydrostatic_bulk_modulus_GPa": 18.6}, "structure": {"cell": {"a": 12.6, "b": 3.727, "c": 8.961, "beta": 107.02}, "sites": [["La", "2a", 0, 0, 0], ["La", "2a", 0.0638, 0, 0.4239], ["La", "2a", 0.2952, 0, 0.1881], ["La", "2a", 0.3642, 0, 0.619], ["La", "2a", 0.6802, 0, 0.7975], ["Ni", "2a", 0.7329, 0, 0.3947]], "relaxed_in": "r²SCAN", "starting_structure": "a calculated one from the Alexandria database"}, "ground_state": {"method": "r²SCAN", "program": "dft", "energy_above_hull_meV_per_atom": 59, "magnetic_order": "ferrimagnetic"}, "notes_on_the_results": {"notes": ["With 2% less and more volume (steps of 0.02 in ln V), and the shape and atoms relaxed, in the same magnetic order, the pressure changes by +0.35 and −0.39 GPa, which is a bulk modulus of 18.6 GPa. Each 1% of volume changes a by 0.20%, b by 0.27% and c by 0.36%, and the angles too.", "The integral of the spin density's size, which is 0.43 μB per atom, changes by −8.76% when squeezed and by +5.77% when stretched, so d ln m/d ln V is 3.63. The net moment changes by −0.047 and +0.047 μB per formula unit.", "Its elastic constants didn't settle whether the structure is mechanically stable, and these results are for it with its symmetry kept."]}, "run_times": {"this_property": ["r²SCAN relaxation in a fixed cell, 7 runs (6 atoms, 480 k-points, spin-polarised): from 93 s (3 steps) to 2.9 min (5 steps) on 16 vCPUs (AMD EPYC), summing to 16 min."]}}